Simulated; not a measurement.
{"formula": "U3Si2C2", "space_group": "I4/mmm", "property": "optical response and colour of a metal", "method": {"name": "r²SCAN", "program": "dft", "known_error": "In our tests on 21 metals, its reflectance near 633 nm missed the measured one by 4 percentage points in the median, but by 19 to 28 in copper, TiN and AuAl₂, and in an earlier test by 38 in VN."}, "notes": ["The spectrum is that of independent particles, without local fields or spin–orbit coupling. The free electrons' damping isn't calculated, but taken as 0.1 eV. The transitions between bands are smeared by 0.1 eV, and their lifetimes, which would smooth peaks and dips, are left out.", "A reflectance is a flat surface's at normal incidence, and the colour is that of its mirror reflection in daylight. They and ε are means over polarisations. The film is free-standing and has that mean ε, and the sunlight is AM1.5G. The sphere is far smaller than the wavelength, and a value for a range is a mean over photon energy.", "These are the figures of the magnetic order that is given, and can change much with that order. The plasma energy and colour can be far off if the moments are false. Correlation, which makes the electrons of a narrow f band heavier, is left out, so the real plasma energies are probably lower. Its magnetic order, with its orbitals, has less symmetry than the structure, and so adds to any difference between polarisations. Domains, or warmth, would average that part out. r²SCAN misplaces the f levels of uranium, so the transitions from or to them are unreliable.", "The lowest plasmon is taken as the first energy at which ε₁ rises through zero with an ε₂ under 2, or under 5 if that zero is sharp. The strongest peak of energy loss can lie far higher. Over 8 eV ε₁ often grazes zero, so the plasmon can be many eV wide, and another zero could have counted. Its energy hasn't been tested against measurement.", "The remaining notes are on the crystal's structure and ground state.", "A partly filled 5f shell has several states in r²SCAN, and a calculation can end in one that is up to 0.1 eV per atom above the lowest, with another gap and another ranking of the magnetic orders. In our tests, r²SCAN's volumes for metals with moments on uranium ran from 4% too small to 7% too large. In our tests against measurement, r²SCAN bound uranium's carbides too weakly, by 0.05 to 0.3 eV per atom, and most where they have least carbon.", "DFT can miss strong correlation in the 5f bands of uranium, so the real states at the Fermi level may be quite different.", "r²SCAN can give a metal moments that are too large, or that the real one lacks, and can choose the wrong order."], "caution": "The crystal's structure or ground state is in some doubt; see the notes after the results.", "structure": {"cell": {"a": 3.637, "c": 18.007}, "sites": [["U", "2a", 0, 0, 0], ["U", "4e", 0, 0, 0.1793], ["Si", "4e", 0, 0, 0.41], ["C", "4e", 0, 0, 0.3049]], "relaxed_in": "r²SCAN", "starting_structure": "a calculated one from the Materials Project"}, "values": {"unscreened_plasma_energy_of_free_electrons_eV": 2.37, "least_unscreened_plasma_energy_over_polarisations_eV": 1.37, "polarisation_of_plasmon_and_onset": "across c", "lowest_plasmon_eV": 16.55, "interband_onset_eV": null, "reflectance_percent": {"450 nm": 46, "550 nm": 53, "633 nm": 55, "650 nm": 55}, "permittivity_at_633_nm": {"ε1": 3.5, "ε2": 23}, "interband_ε2": {"0.5 eV": 38, "0.75 eV": 35, "1 eV": 33, "1.25 eV": 30, "1.5 eV": 28, "2 eV": 23, "3 eV": 14, "5 eV": 10}, "colour_CIELAB": {"L*": 78, "a*": -1, "b*": 6, "C*": 7}, "sunlight_absorbed_by_an_opaque_piece_percent": 46, "daylight_through_a_10_nm_film_percent": 21, "width_of_hyperbolic_range_eV": 0.0, "absorption_of_a_small_sphere_in_water_um2_per_um3": {"400 to 700 nm": 14, "700 to 1350 nm": 4.2}, "mean_interband_ε2_from_800_to_2500_nm": 32}, "ground_state": {"method": "r²SCAN", "program": "dft", "energy_above_hull_meV_per_atom": 0, "magnetic_order": "ferrimagnetic"}, "notes_on_the_results": {"notes": ["The free electrons' plasma energy is 2.37 eV (2.7 across c and 1.4 along c). The plasmon is given for light polarised across c, where the crystal conducts best. That polarisation's ε₁ first rises through zero at 0.48 eV, but with an ε₂ of 34 that is too damped to count as a plasmon. The lowest zero that is sharp, or has little loss, is the plasmon at 16.55 eV.", "For light polarised across c, the ε₂ of the transitions between bands is already over 1 at 0.3 eV, the lowest energy that is looked at, so no onset is given. A clear window, in which it stays under 1 just above the plasmon, is looked for only where the plasmon lies under 5 eV.", "At 633 nm, by axis, ε is −0.38 + 20i across c and 11 + 30i along c. Depending on the polarisation, the reflectance runs from 52 to 56%, a contrast of 5 points by the unrounded values.", "The absorption of a small sphere of it in water has no strong, clear peak between 0.5 and 5 eV, but rises to 47 μm² per μm³ by 5 eV. The sphere's plasmon needs ε₁ near −3.5 and a small ε₂.", "From 1.87 eV to 4.01 eV, ε₁ is negative for one polarisation and positive for another, and that is the widest of several such stretches. But to count as hyperbolic it has to be larger in size than ε₂ in both, and no such range is 0.05 eV wide. Within that stretch it comes nearest at 2.68 eV, where ε is 2.9 + 11i across c and −3.3 + 22i along c.", "The remaining notes are on the crystal's structure and ground state.", "The ground state's moments on uranium are the spins alone, without the orbital moments that spin–orbit coupling brings. The real moments on uranium, and their order, may be quite different, and in many such metals they vanish.", "A distortion to a lower symmetry strains the crystal by up to 2.0%, which is averaged out in the structure that is given.", "Spin–orbit coupling takes the ground state's density of states at the Fermi level from 0.55 to 0.71 per eV per atom. So large a change may come from a sharp peak, and is then unreliable."]}, "run_times": {"this_property": ["r²SCAN single point with independent-particle optics (7 atoms, 720 k-points, 72 empty bands, spin-polarised): 65 min on 16 vCPUs (AMD EPYC)."]}}